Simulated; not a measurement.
{"property": "XPS core-level shifts at a defect", "host": "bixbyite In₂O₃", "formula": "In2O3", "space_group": "Ia-3", "defect": "Mg on a site of In next to Mo on a site of In", "symbol": "Mg_In–Mo_In(+2)", "charge": 2, "series": ["Core-level shifts of Mg in bixbyite In₂O₃", "Core-level shifts of Mo in bixbyite In₂O₃", "Core-level shifts of the host's atoms around a guest on a site of In next to Mo on a site of In in bixbyite In₂O₃"], "method": "Every value is calculated by DFT, and not measured, in the plane-wave PAW program VASP 6.6.1. The cell has 160 sites, on a lattice from r²SCAN in our DFT code, with one mean-value k-point, a cutoff of 410 eV and the PAW files In_d, Mg_GW, Mo_sv and O. The start is the lowest state of this charge in an earlier search of many sites, shapes and spins, in r²SCAN and HSE06. Its relaxation is in the meta-GGA r²SCAN, as a closed shell. That state's bonds, charges and core levels are used to choose at most three atoms, within 5.5 Å of the defect. On that structure, r²SCAN, the screened hybrid HSE06 and the GGA PBEsol give each one's binding energy as the difference of two total energies (ΔSCF), without and with a whole core hole. Its electron leaves the cell, the valence electrons relax, and the atoms and the other core electrons are held. The hole has no spin, and there is no spin–orbit coupling. Such an energy holds a constant of the PAW file, so only its shift is given, from a reference in the same supercell. Our own code aligns each cell with the perfect one by its far atoms' core levels, and takes out the potential of a charged defect's images, as Kumagai and Oba's point charges (Phys. Rev. B 89, 195205) in the crystal's calculated static permittivity. Bader charges are from critic2, with the smooth valence density summed in the whole density's basins, so they can differ from all-electron ones. The warm-ups start from neutral atoms' density, which in a charged cell draws a harmless warning from VASP's mixer (BRMIX).", "definitions": "A positive shift is to a higher binding energy. It's that between two peaks of one sample, with one Fermi level, in the limit of few defects. A defect that moves the Fermi level also moves all the peaks together, which isn't counted. A charged defect's own potential is counted, with no screening by free carriers or by a nearby defect of the other sign. The initial-state part is from the Kohn–Sham core level in the ground state, and the screening part is the rest, which is negative where the electrons screen the hole better than at the reference. The final state is the one that an SCF with a closed shell reached, and there are no satellites, widths or intensities. Few atoms lie beside a dilute defect, so a shift doesn't show that its peak could be seen. A small v is a vacancy.", "lab_check": "This method missed its lab check, whose mark was a mean miss of 25%. On 36 shifts of a host's atom with one or two known bonds changed, r²SCAN's mean miss was 0.63 eV, or 56% of the measured shifts' mean size (59% in HSE06 and 52% in PBEsol). Of the 34 that were measured at 0.3 eV or more, it gave 33 the right sign and 1 almost no shift, but it gave the smaller shift of Si–H in silicon the wrong sign. All are lines of O, C, Si, Ge or As, so no metal's line was checked, and none was measured at a lone defect in a bulk crystal. They are of the same bond at a surface, at an interface or in a film, where its strain, screening and charge differ. Our shift was too large in 13 of the 14 where our defect was charged (mostly O–H), and too small in 15 of the 22 where it was neutral. On 6 shifts between two forms of a guest, mostly in heavily doped or implanted samples, r²SCAN's mean miss was 2.55 eV (89%), with every sign right. Most of that miss is from two shifts in SiO₂ between forms of opposite charge, which it made about 2.5 times too large.", "known_error": "In our tests in r²SCAN, a cell about twice as large moved 35 shifts at 16 charged defects by a mean 0.02 eV (1.5% of their mean size) and at most 0.08, and 12 shifts at 6 neutral ones by a mean 0.04 eV (6%) and at most 0.15, at a deep defect in silicon. A cutoff of 600 eV with harder PAW files for the light elements moved 20 shifts by a mean 0.01 eV (0.7%). Like atoms' core levels in the perfect cells differ by up to 0.04 eV, and mostly by under 0.01, so a shift of under 0.1 eV means little. Searching 61 defects again, with three times the random moves, found a lower state at 7 of their 183 stable charges (4%).", "notes": ["In our test on one pair of gas molecules, the frozen core of this PAW file for Mg made the Mg 2p shift 13% larger than all-electron ΔSCF's in PySCF.", "In our test on one pair of gas molecules, the frozen core of this PAW file for Mo made the Mo 3d shift 7% larger than all-electron ΔSCF's in PySCF."], "lines": [{"line": "Mg 2p", "atom": "Mg1", "which": "the defect's own Mg", "neighbours_in_r²SCAN": "6 O at 2.03 to 2.51 Å", "Bader_charge_in_r²SCAN_e": 1.7, "against": "the line of Mg_In(-1) in the same crystal", "shift_eV": {"r²SCAN": 1.28, "HSE06": 1.32, "PBEsol": 1.23}, "agreement_between_methods": "The three methods agree on the sign. They span 0.09 eV, or 7% of their mean size.", "parts_in_r²SCAN_eV": {"initial_state": 1.28, "screening": 0.0}, "alignment_and_images_included_in_r²SCAN_eV": 0.83, "reference_sites_in_r²SCAN": [{"neighbours": "6 O at 2.15 Å", "Bader_charge_e": 1.7}]}, {"line": "Mo 3d", "atom": "Mo2", "which": "the defect's own Mo", "neighbours_in_r²SCAN": "6 O at 1.82 to 2.16 Å", "Bader_charge_in_r²SCAN_e": 2.78, "against": "the line of Mo_In(+3) in the same crystal", "note": "With the hole in the reference the lowest empty level lies only 0.15 eV in r²SCAN and 0.17 eV in PBEsol above the highest filled one, at this k-point, and the far atoms feel only part of the charge that they do of a hole in the perfect crystal (71% in r²SCAN and 72% in PBEsol). So some charge may have fallen towards that hole, or another final state may lie close by, and this shift is less sure.", "shift_eV": {"r²SCAN": -0.37, "HSE06": -0.39, "PBEsol": -0.35}, "agreement_between_methods": "The three methods agree on the sign. They span 0.04 eV, or 11% of their mean size.", "parts_in_r²SCAN_eV": {"initial_state": -0.38, "screening": 0.01}, "alignment_and_images_included_in_r²SCAN_eV": -0.39, "reference_sites_in_r²SCAN": [{"neighbours": "6 O at 1.85 to 2.17 Å", "Bader_charge_e": 2.78}]}, {"line": "O 1s", "atom": "O3", "which": "the O whose bonds the defect changes most, or one of several such, which is on or near a site of its own, 1.8 Å from the nearest part of the defect", "neighbours_in_r²SCAN": "1 Mo at 1.82 Å and 2 In at 2.33 to 2.43 Å", "Bader_charge_in_r²SCAN_e": -1.1, "against": "the line of O in the perfect crystal", "shift_eV": {"r²SCAN": 1.55, "HSE06": 1.64, "PBEsol": 1.42}, "agreement_between_methods": "The three methods agree on the sign. They span 0.22 eV, or 14% of their mean size.", "parts_in_r²SCAN_eV": {"initial_state": 1.89, "screening": -0.34}, "alignment_and_images_included_in_r²SCAN_eV": 0.46, "reference_sites_in_r²SCAN": [{"neighbours": "4 In at 2.13 to 2.23 Å", "Bader_charge_e": -1.29}]}], "structure_in_r²SCAN": {"shape": "One Mg lies on a 6-fold site of In, with 6 O at 2.03 to 2.51 Å. One Mo lies on a 6-fold site of In, with 6 O at 1.82 to 2.16 Å. Those two atoms are 3.46 Å apart. The site of In that holds Mg is of kind 1 of 2, which has 6 O at 2.18 Å in the perfect crystal. The site of In that holds Mo is of kind 2 of 2, which has 6 O at 2.13 to 2.23 Å in the perfect crystal.", "largest_force_eV_per_Å": 0.04, "nearest_and_most_shifted_atoms": {"columns": "atom, x, y and z (Å from the defect's middle), Bader charge (e), and initial-state shift (eV; In 3d, Mg 2p, Mo 3d and O 1s) from its own site in the perfect crystal, or for one of the defect's own atoms from its reference", "rows": ["Mg1 -1.162 -0.030 1.282 +1.70 +1.28", "Mo2 1.162 0.030 -1.281 +2.78 -0.38", "O3 0.618 1.205 0.004 -1.10 +1.89", "O4 2.566 -0.790 -0.359 -1.14 +1.76", "O5 2.531 0.856 -2.300 -1.16 +1.59", "O6 0.543 -1.094 -2.688 -1.16 +1.66", "O7 -2.476 -1.300 2.176 -1.34 +0.02", "O8 -0.007 -1.285 -0.199 -1.27 +0.90", "O9 -2.302 0.972 -0.165 -1.33 +0.31", "O10 -1.982 1.429 2.546 -1.33 +0.06", "O11 0.246 -0.892 2.578 -1.32 +0.24", "O12 -0.033 1.406 -2.447 -1.25 +1.04", "In13 -3.230 0.034 3.739 +1.93 +0.27", "In14 -1.074 -2.474 3.411 +1.93 +0.34", "In15 -3.556 2.212 1.258 +1.93 +0.35", "In16 1.423 -2.158 1.274 +1.93 +0.74", "In17 -1.106 0.087 -3.862 +1.93 +0.88", "In18 1.520 2.960 1.239 +1.93 +0.83"]}, "references": {"Mg_In(-1)": "One Mg lies on a 6-fold site of In, with 6 O at 2.15 Å. The site of In that holds Mg is of kind 1 of 2, which has 6 O at 2.18 Å in the perfect crystal.", "Mo_In(+3)": "One Mo lies on a 6-fold site of In, with 6 O at 1.85 to 2.17 Å. The site of In that holds Mo is of kind 2 of 2, which has 6 O at 2.13 to 2.23 Å in the perfect crystal."}, "primitive_cell_Å": ["5.0785 5.0785 5.0785", "5.0785 -5.0785 -5.0785", "-5.0785 5.0785 -5.0785"], "supercell_matrix": [[-1, 1, 0], [-1, -1, -2], [-1, -2, -1]], "nearest_image_Å": 14.4}, "run_times": ["r²SCAN relaxation in VASP, with core levels and a triplet's single point, 3 runs (160 atoms): 756 to 1,848 s each on 16 vCPUs (AMD EPYC).", "r²SCAN relaxation of the perfect cell in VASP, with core levels and Bader charges (160 atoms): 545 s on 16 vCPUs (AMD EPYC).", "r²SCAN single point in VASP, and its Bader charges in critic2, 4 runs (160 atoms): 471 to 965 s each on 16 vCPUs (AMD EPYC, Intel Xeon).", "r²SCAN single points without a core hole and with each, in VASP, from a semilocal warm-up, 4 runs (160 atoms): 645 to 2,821 s each on 16 vCPUs (AMD EPYC, Intel Xeon).", "HSE06 single point without a core hole, in VASP, from a semilocal warm-up, 4 runs (160 atoms): 1,614 to 1,993 s each on 16 vCPUs (AMD EPYC, Intel Xeon).", "HSE06 single point with a core hole, in VASP, from a semilocal warm-up, 6 runs (160 atoms): 1,492 to 3,374 s each on 16 vCPUs (AMD EPYC, Intel Xeon).", "PBEsol single points without a core hole and with each, in VASP, from a semilocal warm-up, 4 runs (160 atoms): 446 to 1,265 s each on 16 vCPUs (AMD EPYC, Intel Xeon).", "PBEsol single point without a core hole, in VASP, from a semilocal warm-up (160 atoms): 215 s on 16 vCPUs (AMD EPYC)."]}